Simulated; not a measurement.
{"formula": "MgPd3H", "space_group": "Pm-3m", "property": "orbital make-up of the electronic states", "method": {"name": "r²SCAN, with Löwdin's projections of the states", "program": "our DFT code", "known_error": "In our tests on 61 crystals, our DFT code and VASP agreed within 0.05 eV on a centre and 1 point on a share nine times in ten, but another choice of orbitals often changes a share by 10 to 60% of itself, and typically moves a centre by 0.1 eV, or by 0.3 for an early metal's d and 0.7 for a metal's p."}, "notes": ["Our DFT code projects the states on free atoms' orbitals, made orthogonal by Löwdin's method, and our own script averages over energy, so counts and shares are approximate.", "A shell's centre is the mean energy of the middle 80% of its filled states, over all its element's atoms, and its marks are the means around their 10% and 90% points. Its count includes its share of the bonds, so a formally empty shell has one too.", "Energies are from the Fermi level, and states are counted down to −12 eV. A shell may have gaps between its marks, so its centre is a mean and needn't be a level. Weight in a distant band can pull a mark far out, and the centre too.", "Densities of states are of both spins, and are converged to about 5%, except beside narrow peaks and in dips. Those at the Fermi level are averaged over about 0.1 eV, so beside a steep edge they take in its tail.", "The rest of the states lies in shells that aren't named, such as most elements' outer s, or in no orbital, as between the atoms. Most metals' empty p shells aren't projected on, so their neighbours' counts and shares take in part of that weight."], "values": {"filled_shells": {"Pd 4d": {"electrons_per_atom": 9.5, "centre_eV": -2.57, "lower_mark_eV": -4.4, "upper_mark_eV": -0.8}, "H 1s": {"electrons_per_atom": 1.1, "centre_eV": -7.33, "lower_mark_eV": -8.7, "upper_mark_eV": -3.1}}, "states_at_the_fermi_level_per_eV_per_atom": 0.65, "mean_states_per_eV_per_atom_in_ranges_from_the_fermi_level": {"−1.5 to 0 eV": 1.04, "−0.3 to 0 eV": 0.86, "0 to 0.3 eV": 0.37, "0 to 1.5 eV": 0.15}, "shares_at_the_fermi_level_percent": {"Pd 4d": 60, "H 1s": 3, "the rest": 36}, "states_at_the_fermi_level_per_eV_per_atom_of_its_element": {"Pd 4d": 0.65, "H 1s": 0.1}}, "structure": {"cell": {"a": 3.99}, "sites": [["Mg", "1a", 0, 0, 0], ["Pd", "3c", 0, 0.5, 0.5], ["H", "1b", 0.5, 0.5, 0.5]], "relaxed_in": "r²SCAN", "starting_structure": "a calculated one, made by putting other elements into a structure from the Materials Project or the Crystallography Open Database and relaxing it with the learned potential PET-OMat"}, "ground_state": {"method": "r²SCAN", "program": "our DFT code", "energy_above_hull_meV_per_atom": 0, "magnetic_order": "none"}, "notes_on_the_results": {"notes": ["Within 1.5 eV of the Fermi level the density of states, per eV and atom and averaged over about 0.1 eV, is highest (2.09) at −1.40 eV. It stays above half of that from −2.28 to −1.07 eV, which reaches beyond those 1.5 eV. Within 1.5 eV of the Fermi level it is lowest (0.083) at +0.95 eV."]}, "run_times": {"this_property": ["Our DFT code, r²SCAN single point with density of states (5 atoms, 9×9×9 k-mesh, 17×17×17 k-mesh for the density of states): 15 s on 4 vCPUs (Intel Xeon)."]}}